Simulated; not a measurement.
{"formula": "V2OF5", "space_group": "P1", "property": "effective masses", "method": {"name": "r²SCAN+U without spin–orbit coupling or phonons, as the bare bands' conductivity masses, averaged over each edge's carriers at 300 K", "program": "The DFT code and BoltzTraP2 26.3.1"}, "notes": ["A carrier's mass is the harmonic mean over directions.", "The distance to the next band is the least at one k-point, among the states within 0.1 eV of the edge.", "A density-of-states mass is that of one band with both spins which would hold as many carriers.", "The moments are held in their order, which a real crystal may have lost at 300 K. Another order, even of nearly the same energy, can halve or double a heavy mass.", "These masses can depend strongly on the U, and with the same U two codes differed by a quarter in one of our tests. Real carriers in such a crystal may hop as small polarons, which are left out.", "Coordinates of k are in the reciprocal axes of the conventional cell.", "The remaining notes are on the crystal's structure and ground state.", "In our tests on five chlorides and bromides, the gap in r²SCAN with a U was up to 1.5 eV too narrow. We have tested no fluoride, whose gap may be several eV too narrow.", "r²SCAN+U can choose the wrong magnetic order, or give one to a crystal that really has none."], "caution": "Some of these results are doubtful; see the notes after them.", "values": {"electron_mass_mₑ": 13, "electron_masses_by_direction_mₑ": {"at 14° from [011]": 6.5, "at 14° from the normal to the bc plane": 21, "at 2° from [01−1]": 39}, "electron_density_of_states_mass_mₑ": 12, "effective_density_of_conduction_states_at_300_K_per_cm3": 9.9e+20, "conduction_bottom_at": "Γ", "distance_to_the_next_conduction_band_of_its_spin_eV": 0.37, "distance_to_the_conduction_bottom_of_the_other_spin_eV": 1.01, "hole_mass_mₑ": 6.9, "hole_masses_by_direction_mₑ": {"at 12° from c": 4.6, "at 20° from [1−11]": 8.4, "at 15° from the normal to the ac plane": 9.7}, "hole_density_of_states_mass_mₑ": 7.8, "effective_density_of_valence_states_at_300_K_per_cm3": 5.4e+20, "valence_top_at": "near k = (−0.38, 0.33, 0.42)", "distance_to_the_next_valence_band_of_its_spin_eV": 0.03, "distance_to_the_valence_top_of_the_other_spin_eV": 2.77}, "structure": {"cell": {"a": 5.074, "b": 5.117, "c": 5.288, "alpha": 90.78, "beta": 118.18, "gamma": 119.25}, "sites": [["V", "1a", 0, 0, 0], ["V", "1a", 0.0074, 0.4849, 0.4764], ["O", "1a", 0.0715, 0.3343, 0.2515], ["F", "1a", 0.1135, 0.2533, 0.7576], ["F", "1a", 0.4945, 0.1392, 0.2604], ["F", "1a", 0.4975, 0.8523, 0.7411], ["F", "1a", 0.8842, 0.7421, 0.2429], ["F", "1a", 0.9048, 0.6435, 0.7401]], "relaxed_in": "r²SCAN+U (U = 1 eV on V)", "starting_structure": "a calculated one from the Materials Project"}, "ground_state": {"method": "r²SCAN+U", "program": "dft", "energy_above_hull_meV_per_atom": 2, "magnetic_order": "ferromagnetic"}, "notes_on_the_results": {"notes": ["The gap of these bands, 1.34 eV, is well under HSE06's, 2.75, but HSE06 can overstate the gaps of such compounds, so either may be the nearer."], "on_the_method": {"known_error": "We have no test on magnets or on bands as narrow as its electrons' and holes', whose masses depend strongly on the functional and the U, and whose real carriers often hop as small polarons."}}, "run_times": {"this_property": ["r²SCAN+U single point with band energies, 6 runs (8 atoms, 384 k-points, spin-polarised): from 16 s (bands at 2 k-points) to 39 s (bands at 260 k-points) on 16 vCPUs (AMD EPYC), summing to 2.9 min.", "BoltzTraP2, band interpolation and Boltzmann transport (8 atoms, 4 bands, 747 irreducible k-points): 24 s on 4 vCPUs (AMD EPYC).", "Together these used 48 vCPU-minutes."]}}